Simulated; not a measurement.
{"formula": "CsKPdH4", "space_group": "I-4m2", "property": "effective masses", "method": {"name": "r²SCAN without spin–orbit coupling or phonons, as the bare bands' conductivity masses, averaged over each edge's carriers at 300 K", "program": "The DFT code and BoltzTraP2 26.3.1", "known_error": "We have no test on bands as narrow as its holes', whose masses depend strongly on the functional, and whose real carriers often hop as small polarons, while in our tests the electrons' masses of 12 semiconductors were 8% off HSE06's."}, "notes": ["A carrier's mass is the harmonic mean over directions.", "The distance to the next band is the least at one k-point, among the states within 0.1 eV of the edge.", "Coordinates of k are in the reciprocal axes of the conventional cell.", "The remaining notes are on the crystal's structure and ground state.", "The gap in r²SCAN is typically 20 to 30% too narrow, by our tests."], "values": {"electron_mass_mₑ": 0.81, "electron_masses_by_direction_mₑ": {"in the ab plane": 0.6, "along c": 2.8}, "electron_density_of_states_mass_mₑ": 1.3, "effective_density_of_conduction_states_at_300_K_per_cm3": 3.6e+19, "conduction_bottom_at": "zone-boundary point k = (0, 0, 1)", "distance_to_the_next_conduction_band_eV": 1.06, "hole_mass_mₑ": 10, "hole_masses_by_direction_mₑ": {"in the ab plane": 7.6, "along c": 35}, "hole_density_of_states_mass_mₑ": 17, "effective_density_of_valence_states_at_300_K_per_cm3": 1.8e+21, "valence_top_at": "zone-boundary point k = (0.5, 0.5, 0.5)", "distance_to_the_next_valence_band_eV": 0.41}, "structure": {"cell": {"a": 6.139, "c": 8.233}, "sites": [["Cs", "2a", 0, 0, 0], ["K", "2b", 0, 0, 0.5], ["Pd", "2c", 0, 0.5, 0.25], ["H", "8h", 0.1898, 0.6898, 0.25]], "relaxed_in": "r²SCAN", "starting_structure": "a calculated one from the Open Quantum Materials Database"}, "ground_state": {"method": "r²SCAN", "program": "dft", "energy_above_hull_meV_per_atom": 26, "magnetic_order": "none"}, "run_times": {"this_property": ["r²SCAN single point with band energies, 4 runs (7 atoms, 75 k-points): from 9 s (bands at 40 k-points) to 24 s (bands at 210 k-points) on 4 vCPUs, summing to 61 s.", "r²SCAN single point with band energies, 2 runs (7 atoms, 75 k-points, bands at 320 k-points): 8 to 10 s each on 16 vCPUs (Intel Xeon).", "BoltzTraP2, band interpolation and Boltzmann transport (7 atoms, 4 bands, 300 irreducible k-points): 4 s on 4 vCPUs (AMD EPYC).", "Together these used 9.1 vCPU-minutes."]}}